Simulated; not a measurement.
{"formula": "MgCoF5", "space_group": "C2/c", "property": "effective masses", "method": {"name": "r²SCAN+U without spin–orbit coupling or phonons, as the bare bands' conductivity masses, averaged over each edge's carriers at 300 K", "program": "The DFT code and BoltzTraP2 26.3.1"}, "notes": ["A carrier's mass is the harmonic mean over directions.", "The distance to the next band is the least at one k-point, among the states within 0.1 eV of the edge.", "The masses are averaged over magnetic domains.", "The moments are held in their order, which a real crystal may have lost at 300 K. Another order, even of nearly the same energy, can halve or double a heavy mass.", "Values are capped at 50 mₑ. A heavier mass is only rough, and the interpolation's noise can make it far too light.", "These masses can depend strongly on the U, and with the same U two codes differed by a quarter in one of our tests. Real carriers in such a crystal may hop as small polarons, which are left out.", "The remaining notes are on the crystal's structure and ground state.", "In our tests on five chlorides and bromides, the gap in r²SCAN with a U was up to 1.5 eV too narrow. We have tested no fluoride, whose gap may be several eV too narrow.", "r²SCAN+U can choose the wrong magnetic order, or give one to a crystal that really has none."], "caution": "Some of these results are doubtful; see the notes after them.", "structure": {"cell": {"a": 8.385, "b": 6.11, "c": 7.275, "beta": 116.06}, "sites": [["Mg", "4e", 0, 0.4682, 0.25], ["Co", "4a", 0, 0, 0], ["F", "4e", 0, 0.1259, 0.25], ["F", "8f", 0.0223, 0.3072, 0.955], ["F", "8f", 0.2413, 0.0366, 0.6326]], "relaxed_in": "r²SCAN+U (U = 2.3 eV on Co)", "starting_structure": "a calculated one from the Materials Project"}, "values": {"electron_mass_mₑ": "over 50", "electron_masses_by_direction_mₑ": {"at 13° from a": 49, "along b": "over 50", "at 13° from the normal to the ab plane": "over 50"}, "electron_density_of_states_mass_mₑ": 21, "effective_density_of_conduction_states_at_300_K_per_cm3": 2.5e+21, "distance_to_the_next_conduction_band_of_its_spin_eV": 0.0, "hole_mass_mₑ": 12, "hole_masses_by_direction_mₑ": {"along b": 7.3, "at 2° from a": 10, "at 2° from the normal to the ab plane": "over 50"}, "hole_density_of_states_mass_mₑ": 11, "effective_density_of_valence_states_at_300_K_per_cm3": 9.6e+20, "distance_to_the_next_valence_band_of_its_spin_eV": 0.0}, "ground_state": {"method": "r²SCAN+U", "program": "dft", "energy_above_hull_meV_per_atom": 37, "magnetic_order": "antiferromagnetic"}, "notes_on_the_results": {"notes": ["Electrons: 48.9 mₑ at 13° from a, 77 along b and 180 at 13° from the normal to the ab plane, with a harmonic mean of 77. Their density-of-states mass, with all bands and valleys, is 21.5 mₑ. At the edge's own wavevector, the next band of its spin lies 0.05 eV higher. Among the states within 0.1 eV of the edge, that vertical distance falls to zero.", "Holes: 7.32 mₑ along b, 10.0 at 2° from a and 78 at 2° from the normal to the ab plane, with a harmonic mean of 12.0. Their density-of-states mass, with all bands and valleys, is 11.4 mₑ. At the edge's own wavevector, the next band of its spin lies 0.05 eV lower. Among the states within 0.1 eV of the edge, that vertical distance falls to zero.", "The magnetic cell is twice as large as the crystal's primitive cell. That folds the bands, so the next band can be the same one, brought from another wavevector."], "on_the_method": {"known_error": "We have no test on magnets or on bands as narrow as its electrons' and holes', whose masses depend strongly on the functional and the U, and whose real carriers often hop as small polarons."}}, "run_times": {"this_property": ["r²SCAN+U single point with band energies, 4 runs (28 atoms, 144 k-points, spin-polarised): from 57 s (bands at 86 k-points) to 1.8 min (bands at 246 k-points) on 16 vCPUs (AMD EPYC), summing to 6.2 min.", "BoltzTraP2, band interpolation and Boltzmann transport (28 atoms, 18 bands, 292 irreducible k-points): 7 s on 4 vCPUs (Intel Xeon).", "Together these used 99 vCPU-minutes."]}}